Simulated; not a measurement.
{"formula": "Sr2CaIn2Bi4", "space_group": "C2/m", "property": "orbital make-up of the electronic states", "method": {"name": "r²SCAN+rVV10, with Löwdin's projections of the states", "program": "our DFT code", "known_error": "In our tests on 61 crystals, our DFT code and VASP agreed within 0.05 eV on a centre and 1 point on a share nine times in ten, but another choice of orbitals often changes a share by 10 to 60% of itself, and typically moves a centre by 0.1 eV, or by 0.3 for an early metal's d and 0.7 for a metal's p."}, "notes": ["Our DFT code projects the states on free atoms' orbitals, made orthogonal by Löwdin's method, and our own script averages over energy, so counts and shares are approximate.", "A shell's centre is the mean energy of the middle 80% of its filled states, over all its element's atoms, and its marks are the means around their 10% and 90% points. Its count includes its share of the bonds, so a formally empty shell has one too.", "Energies are from the Fermi level, and states are counted down to −17 eV. A shell may have gaps between its marks, so its centre is a mean and needn't be a level. Weight in a distant band can pull a mark far out, and the centre too.", "Densities of states are of both spins, and are converged to about 5%, except beside narrow peaks and in dips. Those at the Fermi level are averaged over about 0.1 eV, so beside a steep edge they take in its tail.", "The rest of the states lies in shells that aren't named, such as most elements' outer s, or in no orbital, as between the atoms. Most metals' empty p shells aren't projected on, so their neighbours' counts and shares take in part of that weight.", "The empty d shells of Sr and Ca are projected on for the shares, and not for the counts.", "The d shells of Sr and Ca are wide enough to take in part of the neighbours' states, so their weight at the Fermi level can be too high.", "These states are calculated without spin–orbit coupling, which would split Bi 6p and In 5p."], "structure": {"cell": {"a": 16.843, "b": 4.955, "c": 7.604, "beta": 111.28}, "sites": [["Sr", "4i", 0.1281, 0, 0.5995], ["Ca", "2a", 0, 0, 0], ["In", "4i", 0.3341, 0, 0.0006], ["Bi", "4i", 0.2128, 0, 0.2328], ["Bi", "4i", 0.5087, 0, 0.2824]], "relaxed_in": "r²SCAN+rVV10", "starting_structure": "a calculated one from the Alexandria database"}, "values": {"filled_shells": {"In 5s": {"electrons_per_atom": 1.3, "centre_eV": -5.78, "lower_mark_eV": -9.5, "upper_mark_eV": -1.6}, "In 5p": {"electrons_per_atom": 2.0, "centre_eV": null, "lower_mark_eV": null, "upper_mark_eV": -1.6}, "Bi 6s": {"electrons_per_atom": 1.8, "centre_eV": -11.28, "lower_mark_eV": -11.9, "upper_mark_eV": -7.7}, "Bi 6p": {"electrons_per_atom": 4.0, "centre_eV": -2.67, "lower_mark_eV": -5.1, "upper_mark_eV": -1.2}}, "states_at_the_fermi_level_per_eV_per_atom": 0.25, "mean_states_per_eV_per_atom_in_ranges_from_the_fermi_level": {"−1.5 to 0 eV": 0.25, "−0.3 to 0 eV": 0.2, "0 to 0.3 eV": 0.34, "0 to 1.5 eV": 0.54}, "shares_at_the_fermi_level_percent": {"Bi 6p": 42, "In 5s": 18, "Sr 4d": 13, "In 5p": 10, "Ca 3d": 6, "Bi 6s": 4, "the rest": 7}, "states_at_the_fermi_level_per_eV_per_atom_of_its_element": {"Sr 4d": 0.14, "Ca 3d": 0.13, "In 5s": 0.21, "In 5p": 0.11, "Bi 6s": 0.024, "Bi 6p": 0.24}}, "ground_state": {"method": "r²SCAN+rVV10", "program": "our DFT code", "energy_above_hull_meV_per_atom": 31, "magnetic_order": "none"}, "notes_on_the_results": {"notes": ["Part of In 5p lies far down, among the s bands, which pull its lower mark down to −11.4 eV, and can pull its centre too, which comes out at −4.18 eV, so neither is given as a value.", "Within 1.5 eV of the Fermi level the density of states, per eV and atom and averaged over about 0.1 eV, is highest (0.80) at the upper end of that range. Within 1.5 eV of the Fermi level it is lowest (0.17) at −0.40 eV."]}, "run_times": {"this_property": ["Our DFT code, r²SCAN+rVV10 single point with density of states, 2 runs (9 atoms, 320 k-points, 1,960-point k-mesh for the density of states): 69 to 72 s each on 16 vCPUs (AMD EPYC).", "Of these, the runs added for the analysis of the shells (methods run: r²SCAN+rVV10) used 18 vCPU-minutes.", "Of these, the runs added for the analysis of the Fermi level (methods run: r²SCAN+rVV10) used 19 vCPU-minutes.", "A calculation may also rest on runs that weren't added for it."]}}